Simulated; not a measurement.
{"formula": "Gd4Si2O7Se3", "space_group": "I4_1/amd", "property": "Mössbauer parameters", "of": {"nucleus": "155Gd"}, "method": {"name": "r²SCAN", "program": "dft", "known_error": "In our tests its isomer shifts missed 17 measured ones by 0.02 mm/s on average, of a range of 0.7."}, "notes": ["The parameters are for atoms at rest. Velocities are for the γ ray of 86.5 keV. The coupling is eQVzz, for the ground level's tabulated quadrupole moment Q of +1270 mb (Stone, IAEA, INDC(NDS)-0833, 2021). A site's number counts its element's sites in the structure's order.", "The isomer shift is against a source in SmPd₃, from the density at the nucleus by a straight line that is fitted to the measured shifts of 17 sites. Thirteen of those sites are in closely related silicides, and none is in an oxide. In our tests on three metals, Vzz was 0.4 to 1.6 times the measured one.", "Spin–orbit coupling is left out, which can move the gradients at and beside Gd. In our tests it moved some heavy elements' by next to nothing, and Bi's in Bi₂Se₃ by over half.", "The gradients are those of the magnetic state, whose order, uneven filling of the orbitals or slight distortion can give a site a gradient or an asymmetry that the structure's symmetry forbids.", "The remaining notes are on the crystal's structure and ground state.", "The gap in r²SCAN is typically 20 to 30% too narrow, by our tests.", "r²SCAN can choose the wrong magnetic order, or give one to a crystal that really has none."], "caution": "The crystal's structure or ground state is in some doubt; see the notes after the results.", "structure": {"origin_choice": 2, "cell": {"a": 11.934, "c": 14.125}, "sites": [["Gd", "16g", 0.1723, 0.4223, 0.875], ["Gd", "16h", 0, 0.0105, 0.3333], ["Si", "16h", 0, 0.1255, 0.0934], ["O", "8e", 0, 0.25, 0.1418], ["O", "16h", 0, 0.0209, 0.1695], ["O", "32i", 0.1199, 0.1094, 0.0402], ["Se", "4a", 0, 0.75, 0.125], ["Se", "4b", 0, 0.25, 0.375], ["Se", "16f", 0.3545, 0, 0]], "relaxed_in": "r²SCAN", "starting_structure": "a calculated one from the Materials Project"}, "values": {"sites": {"Gd1": {"isomer_shift_mm_per_s": 0.6, "quadrupole_coupling_mm_per_s": -3.44, "Vzz_1e21_V_per_m2": -7.81, "asymmetry": 0.63, "Vzz_axis": "at 34° to its shortest bond (to O)"}, "Gd2": {"isomer_shift_mm_per_s": 0.59, "quadrupole_coupling_mm_per_s": -6.75, "Vzz_1e21_V_per_m2": -15.3, "asymmetry": 0.05, "Vzz_axis": "at 24° to its shortest bond (to O)"}}, "mean_isomer_shift_mm_per_s": 0.6}, "ground_state": {"method": "r²SCAN", "program": "dft", "energy_above_hull_meV_per_atom": 0, "magnetic_order": "ferrimagnetic", "kind_of_order_is_decided_in_this_method": false}, "notes_on_the_results": {"notes": ["No hyperfine field is given, since in our tests at Eu and Gd its contact part was 3 to 8 times the whole measured field.", "The remaining notes are on the crystal's structure and ground state.", "The magnetic order is undecided, since the lowest states are too close to rank with confidence. Its opposed Gd moments are equal, as in an antiferromagnet, and it counts as ferrimagnetic only because no symmetry relates their sites."]}, "run_times": {"this_property": ["r²SCAN single point with electric field gradients (64 atoms, 4×4×4 k-mesh, spin-polarised): 4.6 min on 16 vCPUs (Intel Xeon)."]}}